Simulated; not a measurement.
{"series": "on α-cristobalite SiO₂(101) with 4.9 single silanols per nm²: first VOL₃ binds at O–H and loses L as HL; and in this step H₂O replaces the grafted group's L with OH, releasing HL, helped by one H₂O from the gas, which passes the proton on", "what_changes": "the ligand L", "about": "These values are gathered from the members' own records, and the series may have further members that aren't given here. A pair of members is compared in the methods that have both. The methods disagree on it if two put it in opposite orders, each by more than any stated margin, and it's otherwise too close to tell if one is within that margin. Signs are counted likewise. A percentage is null where the mean size is within the margin. Agreement between methods doesn't show that they're right.", "quantities": [{"quantity": "the barrier from the lowest earlier minimum on the surface to the saddle, in eV", "methods_and_checks": ["Plane-wave PAW DFT on slabs in the DFT code, with no zero-point terms. A learned potential proposed the structures, r²SCAN+rVV10 converged them, and any other method is a single point on those. This sort of step missed our check against measurements. Against 4 measured apparent activation energies, of silanes with silica's OH and of water with Al–CH₃, with zero-point terms added, r²SCAN+rVV10 was off by 0.27 eV on average (31% of their mean size), and too low in 2. On the same structures the error was 0.26 eV (30%) in HSE06-D3(BJ), 0.28 eV (33%) in rev-vdW-DF2, 0.48 eV (56%) in RPBE. Of 5 differences over 0.3 eV between those cases, r²SCAN+rVV10 had the right sign in 3, and was off by 0.45 eV (55%) on average. One reference was measured in supercritical CO₂, and one is our slope through two measured rates. No barrier of a metal precursor, or on a nitride, was checked. As a rough test of energies, one molecule's ligand exchanges in r²SCAN+rVV10 released this share of a whole cycle's measured heat, which includes the film's condensation: 72% for Al₂O₃. RPBE has no dispersion term, so can put a state that dispersion binds, as it does a large adsorbed molecule, far too high. The methods' agreement is therefore also counted without it. A value “on a cluster” is a hybrid's on the slab, corrected to the named method on a cluster that is cut from it, and so isn't independent of that hybrid's."], "members": [{"member": "Cl", "r²SCAN+rVV10": 0.6, "HSE06-D3(BJ)": 0.71, "rev-vdW-DF2": 0.56, "RPBE": 0.53, "ωB97M-V": 0.78}, {"member": "OiPr", "note": "Its own record lists a doubt.", "r²SCAN+rVV10": 0.77, "HSE06-D3(BJ)": 0.97, "rev-vdW-DF2": 0.83, "RPBE": 1.37, "ωB97M-V": 0.95}], "agreement": {"margin": 0.03, "all methods but RPBE": {"on_each_member's_sign": {"agree": 2, "disagree": 0}, "on_each_pair's_order": {"agree": 1, "disagree": 0}}, "all methods": {"on_each_member's_sign": {"agree": 2, "disagree": 0}, "on_each_pair's_order": {"agree": 1, "disagree": 0}}, "HSE06-D3(BJ) against r²SCAN+rVV10": {"on_each_member's_sign": {"agree": 2, "disagree": 0}, "on_each_pair's_order": {"agree": 1, "disagree": 0}, "mean_difference": 0.155, "mean_absolute_difference_as_percent_of_the_mean_size": 22.6, "mean_absolute_difference_in_changes_between_members_as_percent_of_their_mean_size": 52.9}, "rev-vdW-DF2 against r²SCAN+rVV10": {"on_each_member's_sign": {"agree": 2, "disagree": 0}, "on_each_pair's_order": {"agree": 1, "disagree": 0}, "mean_difference": 0.01, "mean_absolute_difference_as_percent_of_the_mean_size": 7.3, "mean_absolute_difference_in_changes_between_members_as_percent_of_their_mean_size": 58.8}, "ωB97M-V against r²SCAN+rVV10": {"on_each_member's_sign": {"agree": 2, "disagree": 0}, "on_each_pair's_order": {"agree": 1, "disagree": 0}, "mean_difference": 0.18, "mean_absolute_difference_as_percent_of_the_mean_size": 26.3, "mean_absolute_difference_in_changes_between_members_as_percent_of_their_mean_size": 0.0}, "RPBE against r²SCAN+rVV10": {"on_each_member's_sign": {"agree": 2, "disagree": 0}, "on_each_pair's_order": {"agree": 1, "disagree": 0}, "mean_difference": 0.265, "mean_absolute_difference_as_percent_of_the_mean_size": 48.9, "mean_absolute_difference_in_changes_between_members_as_percent_of_their_mean_size": 394.1}}}, {"quantity": "the largest rise on the whole way from the reactants to the products, any desorption included, in eV", "methods_and_checks": ["Plane-wave PAW DFT on slabs in the DFT code, with no zero-point terms. A learned potential proposed the structures, r²SCAN+rVV10 converged them, and any other method is a single point on those. This sort of step missed our check against measurements. Against 4 measured apparent activation energies, of silanes with silica's OH and of water with Al–CH₃, with zero-point terms added, r²SCAN+rVV10 was off by 0.27 eV on average (31% of their mean size), and too low in 2. On the same structures the error was 0.26 eV (30%) in HSE06-D3(BJ), 0.28 eV (33%) in rev-vdW-DF2, 0.48 eV (56%) in RPBE. Of 5 differences over 0.3 eV between those cases, r²SCAN+rVV10 had the right sign in 3, and was off by 0.45 eV (55%) on average. One reference was measured in supercritical CO₂, and one is our slope through two measured rates. No barrier of a metal precursor, or on a nitride, was checked. As a rough test of energies, one molecule's ligand exchanges in r²SCAN+rVV10 released this share of a whole cycle's measured heat, which includes the film's condensation: 72% for Al₂O₃. RPBE has no dispersion term, so can put a state that dispersion binds, as it does a large adsorbed molecule, far too high. The methods' agreement is therefore also counted without it. A value “on a cluster” is a hybrid's on the slab, corrected to the named method on a cluster that is cut from it, and so isn't independent of that hybrid's."], "members": [{"member": "Cl", "r²SCAN+rVV10": 1.34, "HSE06-D3(BJ)": 1.29, "rev-vdW-DF2": 1.17, "RPBE": 0.53, "ωB97M-V": 1.24}, {"member": "OiPr", "note": "Its own record lists a doubt.", "r²SCAN+rVV10": 1.79, "HSE06-D3(BJ)": 1.73, "rev-vdW-DF2": 1.69, "RPBE": 1.37, "ωB97M-V": 1.67}], "agreement": {"margin": 0.03, "all methods but RPBE": {"on_each_member's_sign": {"agree": 2, "disagree": 0}, "on_each_pair's_order": {"agree": 1, "disagree": 0}}, "all methods": {"on_each_member's_sign": {"agree": 2, "disagree": 0}, "on_each_pair's_order": {"agree": 1, "disagree": 0}}, "HSE06-D3(BJ) against r²SCAN+rVV10": {"on_each_member's_sign": {"agree": 2, "disagree": 0}, "on_each_pair's_order": {"agree": 1, "disagree": 0}, "mean_difference": -0.055, "mean_absolute_difference_as_percent_of_the_mean_size": 3.5, "mean_absolute_difference_in_changes_between_members_as_percent_of_their_mean_size": 2.2}, "rev-vdW-DF2 against r²SCAN+rVV10": {"on_each_member's_sign": {"agree": 2, "disagree": 0}, "on_each_pair's_order": {"agree": 1, "disagree": 0}, "mean_difference": -0.135, "mean_absolute_difference_as_percent_of_the_mean_size": 8.6, "mean_absolute_difference_in_changes_between_members_as_percent_of_their_mean_size": 15.6}, "ωB97M-V against r²SCAN+rVV10": {"on_each_member's_sign": {"agree": 2, "disagree": 0}, "on_each_pair's_order": {"agree": 1, "disagree": 0}, "mean_difference": -0.11, "mean_absolute_difference_as_percent_of_the_mean_size": 7.0, "mean_absolute_difference_in_changes_between_members_as_percent_of_their_mean_size": 4.4}, "RPBE against r²SCAN+rVV10": {"on_each_member's_sign": {"agree": 2, "disagree": 0}, "on_each_pair's_order": {"agree": 1, "disagree": 0}, "mean_difference": -0.615, "mean_absolute_difference_as_percent_of_the_mean_size": 39.3, "mean_absolute_difference_in_changes_between_members_as_percent_of_their_mean_size": 86.7}}}, {"quantity": "the saddle's energy from the gas, in eV", "methods_and_checks": ["Plane-wave PAW DFT on slabs in the DFT code, with no zero-point terms. A learned potential proposed the structures, r²SCAN+rVV10 converged them, and any other method is a single point on those. This sort of step missed our check against measurements. Against 4 measured apparent activation energies, of silanes with silica's OH and of water with Al–CH₃, with zero-point terms added, r²SCAN+rVV10 was off by 0.27 eV on average (31% of their mean size), and too low in 2. On the same structures the error was 0.26 eV (30%) in HSE06-D3(BJ), 0.28 eV (33%) in rev-vdW-DF2, 0.48 eV (56%) in RPBE. Of 5 differences over 0.3 eV between those cases, r²SCAN+rVV10 had the right sign in 3, and was off by 0.45 eV (55%) on average. One reference was measured in supercritical CO₂, and one is our slope through two measured rates. No barrier of a metal precursor, or on a nitride, was checked. As a rough test of energies, one molecule's ligand exchanges in r²SCAN+rVV10 released this share of a whole cycle's measured heat, which includes the film's condensation: 72% for Al₂O₃. RPBE has no dispersion term, so can put a state that dispersion binds, as it does a large adsorbed molecule, far too high. The methods' agreement is therefore also counted without it. A value “on a cluster” is a hybrid's on the slab, corrected to the named method on a cluster that is cut from it, and so isn't independent of that hybrid's."], "members": [{"member": "Cl", "r²SCAN+rVV10": -0.68, "HSE06-D3(BJ)": -0.47, "rev-vdW-DF2": -0.55, "RPBE": 0.27, "ωB97M-V": -0.36}, {"member": "OiPr", "note": "Its own record lists a doubt.", "r²SCAN+rVV10": -0.61, "HSE06-D3(BJ)": -0.35, "rev-vdW-DF2": -0.45, "RPBE": 0.67, "ωB97M-V": -0.31}], "agreement": {"margin": 0.03, "all methods but RPBE": {"on_each_member's_sign": {"agree": 2, "disagree": 0}, "on_each_pair's_order": {"agree": 1, "disagree": 0}}, "all methods": {"on_each_member's_sign": {"agree": 0, "disagree": 2}, "on_each_pair's_order": {"agree": 1, "disagree": 0}}, "HSE06-D3(BJ) against r²SCAN+rVV10": {"on_each_member's_sign": {"agree": 2, "disagree": 0}, "on_each_pair's_order": {"agree": 1, "disagree": 0}, "mean_difference": 0.235, "mean_absolute_difference_as_percent_of_the_mean_size": 36.4, "mean_absolute_difference_in_changes_between_members_as_percent_of_their_mean_size": 71.4}, "rev-vdW-DF2 against r²SCAN+rVV10": {"on_each_member's_sign": {"agree": 2, "disagree": 0}, "on_each_pair's_order": {"agree": 1, "disagree": 0}, "mean_difference": 0.145, "mean_absolute_difference_as_percent_of_the_mean_size": 22.5, "mean_absolute_difference_in_changes_between_members_as_percent_of_their_mean_size": 42.9}, "ωB97M-V against r²SCAN+rVV10": {"on_each_member's_sign": {"agree": 2, "disagree": 0}, "on_each_pair's_order": {"agree": 1, "disagree": 0}, "mean_difference": 0.31, "mean_absolute_difference_as_percent_of_the_mean_size": 48.1, "mean_absolute_difference_in_changes_between_members_as_percent_of_their_mean_size": 28.6}, "RPBE against r²SCAN+rVV10": {"on_each_member's_sign": {"agree": 0, "disagree": 2}, "on_each_pair's_order": {"agree": 1, "disagree": 0}, "mean_difference": 1.11, "mean_absolute_difference_as_percent_of_the_mean_size": 172.9, "mean_absolute_difference_in_changes_between_members_as_percent_of_their_mean_size": 471.4}}}, {"quantity": "the adsorption energy, in eV", "methods_and_checks": ["Plane-wave PAW DFT on slabs in the DFT code, with no zero-point terms. A learned potential proposed the structures, r²SCAN+rVV10 converged them, and any other method is a single point on those. This sort of step missed our check against measurements. Against 4 measured apparent activation energies, of silanes with silica's OH and of water with Al–CH₃, with zero-point terms added, r²SCAN+rVV10 was off by 0.27 eV on average (31% of their mean size), and too low in 2. On the same structures the error was 0.26 eV (30%) in HSE06-D3(BJ), 0.28 eV (33%) in rev-vdW-DF2, 0.48 eV (56%) in RPBE. Of 5 differences over 0.3 eV between those cases, r²SCAN+rVV10 had the right sign in 3, and was off by 0.45 eV (55%) on average. One reference was measured in supercritical CO₂, and one is our slope through two measured rates. No barrier of a metal precursor, or on a nitride, was checked. As a rough test of energies, one molecule's ligand exchanges in r²SCAN+rVV10 released this share of a whole cycle's measured heat, which includes the film's condensation: 72% for Al₂O₃. RPBE has no dispersion term, so can put a state that dispersion binds, as it does a large adsorbed molecule, far too high. The methods' agreement is therefore also counted without it. A value “on a cluster” is a hybrid's on the slab, corrected to the named method on a cluster that is cut from it, and so isn't independent of that hybrid's."], "members": [{"member": "Cl", "r²SCAN+rVV10": -1.28, "HSE06-D3(BJ)": -1.17, "rev-vdW-DF2": -1.1, "RPBE": -0.26, "ωB97M-V": -1.15}, {"member": "OiPr", "note": "Its own record lists a doubt.", "r²SCAN+rVV10": -1.38, "HSE06-D3(BJ)": -1.32, "rev-vdW-DF2": -1.28, "RPBE": -0.7, "ωB97M-V": -1.26}], "agreement": {"margin": 0.03, "all methods but RPBE": {"on_each_member's_sign": {"agree": 2, "disagree": 0}, "on_each_pair's_order": {"agree": 1, "disagree": 0}}, "all methods": {"on_each_member's_sign": {"agree": 2, "disagree": 0}, "on_each_pair's_order": {"agree": 1, "disagree": 0}}, "HSE06-D3(BJ) against r²SCAN+rVV10": {"on_each_member's_sign": {"agree": 2, "disagree": 0}, "on_each_pair's_order": {"agree": 1, "disagree": 0}, "mean_difference": 0.085, "mean_absolute_difference_as_percent_of_the_mean_size": 6.4, "mean_absolute_difference_in_changes_between_members_as_percent_of_their_mean_size": 50.0}, "rev-vdW-DF2 against r²SCAN+rVV10": {"on_each_member's_sign": {"agree": 2, "disagree": 0}, "on_each_pair's_order": {"agree": 1, "disagree": 0}, "mean_difference": 0.14, "mean_absolute_difference_as_percent_of_the_mean_size": 10.5, "mean_absolute_difference_in_changes_between_members_as_percent_of_their_mean_size": 80.0}, "ωB97M-V against r²SCAN+rVV10": {"on_each_member's_sign": {"agree": 2, "disagree": 0}, "on_each_pair's_order": {"agree": 1, "disagree": 0}, "mean_difference": 0.125, "mean_absolute_difference_as_percent_of_the_mean_size": 9.4, "mean_absolute_difference_in_changes_between_members_as_percent_of_their_mean_size": 10.0}, "RPBE against r²SCAN+rVV10": {"on_each_member's_sign": {"agree": 2, "disagree": 0}, "on_each_pair's_order": {"agree": 1, "disagree": 0}, "mean_difference": 0.85, "mean_absolute_difference_as_percent_of_the_mean_size": 63.9, "mean_absolute_difference_in_changes_between_members_as_percent_of_their_mean_size": 340.0}}}, {"quantity": "the reaction energy, in eV", "methods_and_checks": ["Plane-wave PAW DFT on slabs in the DFT code, with no zero-point terms. A learned potential proposed the structures, r²SCAN+rVV10 converged them, and any other method is a single point on those. This sort of step missed our check against measurements. Against 4 measured apparent activation energies, of silanes with silica's OH and of water with Al–CH₃, with zero-point terms added, r²SCAN+rVV10 was off by 0.27 eV on average (31% of their mean size), and too low in 2. On the same structures the error was 0.26 eV (30%) in HSE06-D3(BJ), 0.28 eV (33%) in rev-vdW-DF2, 0.48 eV (56%) in RPBE. Of 5 differences over 0.3 eV between those cases, r²SCAN+rVV10 had the right sign in 3, and was off by 0.45 eV (55%) on average. One reference was measured in supercritical CO₂, and one is our slope through two measured rates. No barrier of a metal precursor, or on a nitride, was checked. As a rough test of energies, one molecule's ligand exchanges in r²SCAN+rVV10 released this share of a whole cycle's measured heat, which includes the film's condensation: 72% for Al₂O₃. RPBE has no dispersion term, so can put a state that dispersion binds, as it does a large adsorbed molecule, far too high. The methods' agreement is therefore also counted without it. A value “on a cluster” is a hybrid's on the slab, corrected to the named method on a cluster that is cut from it, and so isn't independent of that hybrid's."], "members": [{"member": "Cl", "r²SCAN+rVV10": 0.06, "HSE06-D3(BJ)": 0.11, "rev-vdW-DF2": 0.07, "RPBE": 0.2, "ωB97M-V": 0.09}, {"member": "OiPr", "note": "Its own record lists a doubt. In RPBE another of its products lies lower.", "r²SCAN+rVV10": 0.29, "HSE06-D3(BJ)": 0.28, "rev-vdW-DF2": 0.31, "RPBE": 0.1, "ωB97M-V": 0.33}], "agreement": {"margin": 0.03, "all methods but RPBE": {"on_each_member's_sign": {"agree": 2, "disagree": 0}, "on_each_pair's_order": {"agree": 1, "disagree": 0}}, "all methods": {"on_each_member's_sign": {"agree": 2, "disagree": 0}, "on_each_pair's_order": {"agree": 0, "disagree": 1}}, "HSE06-D3(BJ) against r²SCAN+rVV10": {"on_each_member's_sign": {"agree": 2, "disagree": 0}, "on_each_pair's_order": {"agree": 1, "disagree": 0}, "mean_difference": 0.02, "mean_absolute_difference_as_percent_of_the_mean_size": 17.1, "mean_absolute_difference_in_changes_between_members_as_percent_of_their_mean_size": 26.1}, "rev-vdW-DF2 against r²SCAN+rVV10": {"on_each_member's_sign": {"agree": 2, "disagree": 0}, "on_each_pair's_order": {"agree": 1, "disagree": 0}, "mean_difference": 0.015, "mean_absolute_difference_as_percent_of_the_mean_size": 8.6, "mean_absolute_difference_in_changes_between_members_as_percent_of_their_mean_size": 4.3}, "ωB97M-V against r²SCAN+rVV10": {"on_each_member's_sign": {"agree": 2, "disagree": 0}, "on_each_pair's_order": {"agree": 1, "disagree": 0}, "mean_difference": 0.035, "mean_absolute_difference_as_percent_of_the_mean_size": 20.0, "mean_absolute_difference_in_changes_between_members_as_percent_of_their_mean_size": 4.3}, "RPBE against r²SCAN+rVV10": {"on_each_member's_sign": {"agree": 2, "disagree": 0}, "on_each_pair's_order": {"agree": 0, "disagree": 1}, "mean_difference": -0.025, "mean_absolute_difference_as_percent_of_the_mean_size": 94.3, "mean_absolute_difference_in_changes_between_members_as_percent_of_their_mean_size": 143.5}}}]}